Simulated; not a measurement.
{"formula": "La2Sn2O7", "space_group": "Fd-3m", "property": "band gap", "method": {"name": "HSE06, without phonons or spin–orbit coupling, but for the values that name the coupling", "program": "dft"}, "notes": ["The change that spin–orbit coupling makes to the gap is from HSE06 made self-consistent with it."], "structure": {"origin_choice": 2, "cell": {"a": 10.728}, "sites": [["La", "16c", 0, 0, 0], ["Sn", "16d", 0.5, 0.5, 0.5], ["O", "8a", 0.125, 0.125, 0.125], ["O", "48f", 0.4201, 0.125, 0.125]], "relaxed_in": "r²SCAN", "starting_structure": "a calculated one from the Materials Project"}, "values": {"band_gap_eV": 4.4, "gap_type": "direct", "valence_top_at": "Γ", "conduction_bottom_at": "Γ", "least_direct_gap_eV": 4.4, "band_gap_with_spin_orbit_eV": 4.39, "least_direct_gap_with_spin_orbit_eV": 4.39}, "measured": ["The measured optical gap is 4.2 eV, from a plot of α² for direct transitions, at an unstated temperature, by spectroscopic ellipsometry, on an epitaxial film, taken here to be of the form with space group Fd-3m (Hensling et al., APL Materials, 2021).", "A measured optical gap includes the effect of vibrations, which usually narrow it, by as much as 1 eV in the widest gaps. The exciton's binding lowers it too, and only some calculations include that. It can lie above a calculated one where the gap is indirect or forbidden, or where it is read from a Tauc plot, which depends on the kind of transition that is assumed.", "Measured: band gap 4.3 eV (pyrochlore).", "Measured: optical gap 3.93 eV (cubic, hydrothermal powder, 13 nm crystallites, from absorption edge, UV-vis diffuse reflectance)."], "ground_state": {"method": "r²SCAN", "program": "dft", "energy_above_hull_meV_per_atom": 0, "band_gap_eV": 3.52, "band_gap_with_spin_orbit_eV": 3.51, "magnetic_order": "none"}, "notes_on_the_results": {"on_the_method": {"known_error": "In our tests on crystals other than halides to which it gave 4 to 6 eV, HSE06 missed 14 measured band gaps by 0.4 eV on average, nearly always too narrow, and 28 edges of absorption by as much, either way."}}, "run_times": {"this_property": ["HSE06 single point (22 atoms, 16 k-points): 34 s on 16 vCPUs (AMD EPYC).", "HSE06+SOC single point (22 atoms, 16 k-points): 3.6 min on 16 vCPUs (AMD EPYC).", "Together these used 67 vCPU-minutes."]}}